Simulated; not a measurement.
{"formula": "Ra4PBr4", "space_group": "C2/m", "property": "relaxed structure and formation energy", "method": {"name": "r²SCAN+rVV10", "program": "dft", "known_error": "On compounds with a large volume per atom in our tests, it missed measured formation enthalpies by 0.06 eV per atom and volumes by 1.7% on average."}, "notes": ["A learned potential took the relaxation's first steps, and DFT finished it. No distortion of lower symmetry was looked for, except any that an order of spins or orbitals brings, so the crystal may be unstable against one.", "The values with spin–orbit coupling rest on a further run, with no atom moved. All the others leave it out.", "The hull is built from a list of measured and predicted phases of these elements, in the same method. Most of those were relaxed by a learned potential and then loosely by DFT, which in a few left the potential's cell as it was.", "The states at the Fermi level are averaged over about 0.1 eV.", "A label such as Ra1 counts that element's sites, in the structure's order.", "The formation energy is relative to bcc Ra, black P (measured enthalpies usually start from red P or else from white P, which lies higher) and solid Br₂.", "Our list of phases has no other structure of this formula, so none was compared.", "Nearly all the compounds of Ra from which the hull is built are copies of like elements' compounds, so a missing competing phase is likelier than usual.", "Radium has no stable isotope, so this crystal is radioactive."], "structure": {"cell": {"a": 15.56, "b": 4.845, "c": 12.09, "beta": 121.28}, "sites": [["Ra", "4i", 0.2003, 0, 0.286], ["Ra", "4i", 0.4093, 0, 0.0912], ["P", "2a", 0, 0, 0], ["Br", "4i", 0.1888, 0, 0.793], ["Br", "4i", 0.3875, 0, 0.605]], "relaxed_in": "r²SCAN+rVV10", "before_relaxation": {"source": "a guess, made by putting other elements into another crystal's structure, with its cell estimated from like compounds, by learned potentials and a fit to DFT's volumes", "space_group": "C2/m", "cell": {"a": 16.157, "b": 4.838, "c": 11.994, "beta": 120.96}, "sites": [["Ra", "4i", 0.1974, 0, 0.2878], ["Ra", "4i", 0.4104, 0, 0.0914], ["P", "2a", 0, 0, 0], ["Br", "4i", 0.1936, 0, 0.7967], ["Br", "4i", 0.3884, 0, 0.6033]]}}, "values": {"formation_energy_eV_per_atom": -1.924, "energy_above_hull_meV_per_atom": 91, "cohesive_energy_eV_per_atom": 3.72, "band_gap_eV": 0.0, "states_at_fermi_level_per_eV_per_atom": 0.38, "unenhanced_sommerfeld_coefficient_mJ_per_K2_per_mol_of_atoms": 0.9, "density_g_per_cm3": 5.35, "volume_Å3_per_atom": 43.27, "magnetic_order": "none", "formation_energy_with_spin_orbit_eV_per_atom": -1.919, "band_gap_with_spin_orbit_eV": 0.0, "states_at_fermi_level_with_spin_orbit_per_eV_per_atom": 0.38, "dimensions_of_bonding": 3, "is_polar": false, "nearest_neighbours_Å": {"Ra–P": 3.24, "Ra–Br": 3.37}, "neighbours": {"Ra1": "1 P at 3.24 Å and 5 Br (2 at 3.37, 2 at 3.39 and 1 at 3.42 Å) [RaPBr₅ octahedron, angles 81 to 93°]", "Ra2": "2 P at 3.27 Å and 4 Br (1 at 3.38, 1 at 3.45 and 2 at 3.52 Å) [RaP₂Br₄ octahedron, angles 86 to 96°]", "P": "6 Ra (2 at 3.24 and 4 at 3.27 Å)", "Br1": "5 Ra (2 at 3.39, 1 at 3.45 and 2 at 3.52 Å)", "Br2": "4 Ra (2 at 3.37, 1 at 3.38 and 1 at 3.42 Å)"}, "lowest_mixture_of_other_formulas": [{"formula": "RaBr2", "space_group": "Pnma", "share_of_atoms": 0.5, "formation_energy_eV_per_atom": -2.511, "structure_is_by_analogy": true}, {"formula": "Ra2PBr", "space_group": "R-3m", "share_of_atoms": 0.444, "formation_energy_eV_per_atom": -1.709, "structure_is_by_analogy": true}, {"formula": "Ra", "share_of_atoms": 0.056}], "energy_above_that_mixture_meV_per_atom": 91}, "notes_on_the_results": {"notes": ["Through its 1 P and 5 Br, Ra1 shares edges with 9 Ra, and corners with 4 Ra (Ra–P/Br–Ra 174 to 180°). Through its 2 P and 4 Br, Ra2 shares edges with 10 Ra, and corners with 5 Ra (Ra–P/Br–Ra 174 to 180°).", "The relaxed crystal is itself among the listed phases, one built by analogy with a form of Ba₄PBr₄.", "No moments survive from a start with parallel spins."]}, "run_times": {"relaxation_and_ground_state": ["The learned potential PET-MAD, first guess at the structure, which DFT may not use (9 atoms): 10 s on 4 vCPUs (AMD EPYC).", "r²SCAN+rVV10 single point (9 atoms, 30 k-points, spin-polarised): 1.9 min on 4 vCPUs (Intel Xeon).", "r²SCAN+rVV10 single point, 2 runs (9 atoms, 108 k-points, light settings): 18 s and 26 s (spin-polarised) on 16 vCPUs (Intel Xeon).", "r²SCAN+rVV10 relaxation, 2 runs (9 atoms): 3.3 min (240 k-points, 4 steps) and 7.2 min (108 k-points, 19 steps) on 16 vCPUs (Intel Xeon).", "r²SCAN+rVV10 single point with band energies (9 atoms, 108 k-points, bands at 218 k-points): 1.9 min on 16 vCPUs (Intel Xeon).", "r²SCAN+rVV10 single point with density of states (9 atoms, 60 k-points, 480-point k-mesh for the density of states): 12 s on 16 vCPUs (AMD EPYC).", "r²SCAN+rVV10+SOC single point with density of states (9 atoms, 60 k-points, 480-point k-mesh for the density of states): 5.0 min on 16 vCPUs (Intel Xeon).", "Together these used 5.0 vCPU-hours."]}}